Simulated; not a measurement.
{"formula": "LiTaO3", "space_group": "Pnma", "property": "point defect", "of": {"defect": "N on O's site", "site": ["O", "8d", 0.2022, 0.6023, 0.7068]}, "method": {"name": "HSE06 supercell at one k-point, with the atoms held where r²SCAN left them after a search in PBEsol, and corrected for its size", "program": "VASP 6.6.1, with our DFT code for the band gap and the permittivities, and pydefect 0.10.1 for the correction"}, "notes": ["In such a compound of Ta, HSE06's gap may be too wide as well as too narrow, and the levels' depths err with it.", "The remaining notes are on the crystal's structure and ground state.", "In a wide-gap oxide of Ti, V, Nb, Ta, Mo or W, the gap in r²SCAN is typically 0 to 15% below the measured edge of absorption, by our tests."], "caution": "Some of these results are doubtful; see the notes after them.", "structure": {"cell": {"a": 5.076, "b": 8.499, "c": 4.702}, "sites": [["Li", "4a", 0, 0, 0], ["Ta", "4c", 0.0564, 0.25, 0.4431], ["O", "4c", 0.3917, 0.25, 0.6924], ["O", "8d", 0.2022, 0.6023, 0.7068]], "relaxed_in": "r²SCAN", "starting_structure": "a calculated one from the Materials Project"}, "values": {"host_band_gap_eV": 4.24, "stable_charges": null, "transition_levels": [{"charges": "+3/+2", "above_valence_band_eV": 1.64, "below_conduction_band_eV": 2.6}, {"charges": "+2/0", "above_valence_band_eV": null, "below_conduction_band_eV": null}, {"charges": "0/-1", "above_valence_band_eV": 1.76, "below_conduction_band_eV": 2.48}]}, "ground_state": {"method": "r²SCAN", "program": "our DFT code", "energy_above_hull_meV_per_atom": 111, "magnetic_order": "none"}, "notes_on_the_results": {"notes": ["Charges from +3 to −1 were calculated, in a supercell of 80 atoms whose images lie 9.9 Å apart. There, at one mean-value k-point, away from Γ, VASP relaxed 17 defect structures with PBEsol, and then, with r²SCAN, the best at each charge that the defect held. A relaxation stops, often at its first step in the second functional, once it is predicted to gain under 4 meV more in the first or 8 meV in the second, and that gain is counted. One that runs out of steps may have up to 50 meV left. The size correction (after Kumagai and Oba) uses a static permittivity of 19 to 76 by axis. Of two sites it is on the one that is lowest at a charge of −1, by 0.11 eV in PBEsol. Its other charges were started only there, and on another site its levels may differ.", "VASP then ran HSE06 on five of the defect's structures and on the perfect cell, with the atoms held. Those are the states that were stable in r²SCAN or might become so, and the hybrid hasn't tested any other charge. The valence-band top is the perfect cell's highest level, moved by r²SCAN's step from its k-point to the true top, and the gap of 4.2 eV is HSE06's by our DFT code. These values leave out spin–orbit coupling, which hardly changes the ground state's gap.", "The study in r²SCAN has these doubts. The closed shell at a charge of +1 came out unstable beside a stable open one, from whose structure it wasn't started. So a lower form or spin of it may have been missed, and its energy and levels aren't settled. The hybrid ran only on its structures, so a level beside a charge of +1 isn't settled here either.", "As the Fermi level rises through the gap, the defect's charge seems to go from +3 to +2, then 0, then −1. (+3/+2) lies 1.64 eV above the valence-band top and 2.60 eV below the conduction-band bottom. (+2/0) isn't settled, and came out 1.74 eV above the valence-band top and 2.50 eV below the conduction-band bottom. It takes more than one electron at once (negative U), and there the charge +1 lies 0.51 eV higher. (0/−1) lies 1.76 eV above the valence-band top and 2.48 eV below the conduction-band bottom.", "Counting from the valence-band top, the study from r²SCAN's energies, in the same gap, has (+3/+2) at 1.60 eV; (+2/0) at 1.61 eV; (0/−1) at 1.81 eV. Not all of that study's levels are settled.", "At a charge of −1, it has 2 Ta at 1.90 to 1.99 Å and 2 Li at 1.95 to 2.01 Å, where O had 2 Li at 1.93 to 2.00 Å and 2 Ta at 1.95 to 2.08 Å. At a charge of 0, with one unpaired electron and 68% of the atoms' spin on one N, it has 2 Li at 1.98 to 2.11 Å and 2 Ta at 2.02 to 2.13 Å, where O had 2 Li at 1.93 to 2.00 Å and 2 Ta at 1.95 to 2.08 Å. At a charge of +2, with one unpaired electron and 67% of the atoms' spin on one N, it has 1 O at 1.37 Å, 1 Li at 1.98 Å and 1 Ta at 2.10 Å, where O had 2 Li at 1.93 to 2.00 Å and 2 Ta at 1.95 to 2.08 Å (of which 1 Li is now 3.42 Å away and 1 Ta is now 3.30 Å away), and lies 1.5 Å off the site, and one Ta atom has moved 0.8 Å away from the defect's site. At a charge of +3, it has 1 O at 1.26 Å and 1 Li at 2.02 Å, where O had 2 Li at 1.93 to 2.00 Å and 2 Ta at 1.95 to 2.08 Å (of which 1 Li is now 3.48 Å away and 2 Ta are now 2.20 to 3.26 Å away), and lies 1.5 Å off the site, and one Ta atom has moved 1.0 Å away from the defect's site.", "At a charge of +3, HSE06 leaves a force of 1.4 eV/Å, net of any in the perfect cell, on an atom, so that state might gain up to some tenths of an eV by relaxing.", "No charge more positive than +3 was calculated, though it may reach one, so a level may be missing. Only the nearest neighbours are listed, so longer bonds may be left out.", "The remaining notes are on the crystal's structure and ground state.", "The crystal lies 111 meV per atom above another structure of this formula, a measured one (COD 2101846) in space group R3c."], "on_the_method": {"known_error": "Only two deep acceptors' levels were checked, which were 0.06 and 0.13 eV deeper than measured."}}, "run_times": {"this_property": ["Our DFT code, r²SCAN single point (20 atoms, 48 k-points): 11 s on 4 vCPUs (AMD EPYC).", "Our DFT code, HSE06 single point (20 atoms, 32 k-points): 26 s on 16 vCPUs (AMD EPYC).", "Our DFT code, r²SCAN single point with band energies (20 atoms, 108 k-points, bands at 4 k-points): 16 s on 4 vCPUs (Intel Xeon Platinum 8488C).", "Our DFT code, r²SCAN DFPT Γ-point phonons, permittivity and Born charges with their ground state (20 atoms, 48 k-points, 192-point k-mesh for the field's response in a reduced basis): 4.0 min on 16 vCPUs (AMD EPYC).", "pydefect, finite-size charge corrections, 22 runs: 2 to 3 s each on 4 vCPUs (AMD EPYC), summing to 50 s.", "Its runs, timed or not, include those on the perfect crystal, and the semilocal search for the defect's structures."]}}